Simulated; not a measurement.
{"material": "amorphous Sm₀.₉Sc₀.₁O₁.₅ on 4H-SiC", "family": "amorphous insulators on GaN and silicon carbide", "design": {"channel": "4H-SiC", "host": "Sm", "guest": "Sc", "share": 0.1, "nitrogen": 0}, "what": "one cell of amorphous Sm₀.₉Sc₀.₁O₁.₅", "formula": "Sc4Sm34O57", "method": "Quenched from the melt with the learned potential PET-MAD, which also gave the vibrations, and relaxed with its cell in r²SCAN (our DFT code). The gap with vibrations is from one snapshot, so its difference from the gap at rest is noisy. A gap is at Γ. It passes over one filled level for every 20 anions, and up to as many empty ones that are spread over fewer than ten atoms. The optical permittivity is from r²SCAN in VASP.", "check_against_measurements": {"summary": "Barriers for holes were compared with 18 photoemission values from three groups, mostly of simple oxides on GaN. A change of insulator within one group's values was 0.63 eV off, against 1.03 eV for predicting no change, but among the metal oxides alone it was hardly better than predicting no change. Barriers for electrons failed the same check (1.6 eV off, no better than no change), and oxynitrides, the interface's own dipole and the other properties are unchecked.", "properties": {"barrier for holes": {"bar": "missed, with an error in a change of 0.63 eV, where 0.5 was allowed and predicting no change gives 1.03", "least_change_taken_as_resolved": "0.65 eV"}}, "failed": {"barrier for electrons": "an error in a change of 1.63 eV, against a bar of 0.50 and 1.60 for predicting no change"}}, "known_limit": "Against 12 measured cases on GaN and SiC, ten of this method's conduction edges were within about 0.8 eV, as often high as low. MgO's was about 3 eV too low, and that of an oxide of Al and Ti 1.5 eV too high. So a change in the barrier for electrons between insulators was no better than predicting none. Where our DFT code holds a lanthanide's 4f shell in the core, it uses pslibrary's PAW files with an added f projector. That projector was set by agreement with VASP, so a repeat in VASP isn't wholly independent.", "caveats": ["The learned potential treated Sm as Y. DFT has Sm with its 4f shell in the core, so the edges leave out any 4f levels.", "By our own rule, a cell is partly crystallised if its cations' strongest Bragg peak is over half a perfect crystal's. Glassy ones have 0.15 to 0.4 of it, and some lie between.", "The hybrid's gaps of these glasses can miss those of real films by about 2 eV either way. Silica's is 9.9 eV against a measured 8.9 (Afanas'ev and Stesmans, 2000), and MgO's barriers on GaN are 2.3 eV for holes and 0.1 for electrons, against a measured 1.2 and 2.8 (Supardan and colleagues, 2019)."], "quench_ps": 13.8, "partly_crystallised": false, "density_g_cm3": 6.884, "optical_permittivity_zz": 4.072, "gap_ev": {"r2scan": 3.809, "hse06": 4.767, "dielectric_dependent_pbe0": 5.462, "dielectric_dependent_pbe0_with_vibrations": 5.26}, "cations": {"Sc": {"anions_around": 5.75, "median_bond_angstrom": 2.079}, "Sm": {"anions_around": 6.353, "median_bond_angstrom": 2.371}}, "largest_force_left_ev_angstrom": 0.011, "structure_from_learned_potential": {"lattice_angstrom": [[11.232, 0.0, 0.0], [0.0, 11.232, 0.0], [0.0, 0.0, 11.232]], "sites_fractional": [["O", 0.3601, 0.716, 0.7737], ["Sm", 0.5824, 0.0651, 0.7913], ["O", 0.2439, 0.8783, 0.2003], ["O", 0.2031, 0.5686, 0.9865], ["Sm", 0.6534, 0.7538, 0.8083], ["O", 0.5841, 0.0646, 0.1873], ["O", 0.4637, 0.1967, 0.8734], ["O", 0.1998, 0.1985, 0.6131], ["O", 0.2269, 0.0748, 0.8522], ["O", 0.4217, 0.8284, 0.4166], ["O", 0.7527, 0.7691, 0.9834], ["O", 0.5324, 0.8991, 0.9057], ["O", 0.5355, 0.5315, 0.6287], ["Sm", 0.1602, 0.702, 0.128], ["Sm", 0.3905, 0.1499, 0.5249], ["Sm", 0.031, 0.1021, 0.8415], ["O", 0.9063, 0.69, 0.4746], ["Sm", 0.2184, 0.8455, 0.3928], ["O", 0.2556, 0.3578, 0.1499], ["O", 0.5709, 0.7523, 0.6213], ["Sm", 0.3915, 0.6868, 0.5812], ["Sm", 0.9274, 0.3195, 0.3544], ["Sm", 0.0838, 0.0835, 0.4965], ["Sm", 0.8581, 0.8447, 0.3513], ["O", 0.7798, 0.9863, 0.4718], ["Sm", 0.1044, 0.3812, 0.5988], ["O", 0.5219, 0.8317, 0.1555], ["O", 0.6744, 0.7706, 0.3978], ["O", 0.2651, 0.0607, 0.3941], ["O", 0.3574, 0.6279, 0.1615], ["Sm", 0.7067, 0.6265, 0.5311], ["Sc", 0.2514, 0.2139, 0.2684], ["O", 0.9387, 0.7265, 0.2092], ["Sm", 0.5383, 0.4414, 0.7911], ["O", 0.6698, 0.1339, 0.6314], ["O", 0.7866, 0.6569, 0.711], ["Sm", 0.705, 0.1145, 0.3346], ["Sm", 0.8028, 0.277, 0.939], ["O", 0.7271, 0.3857, 0.7938], ["O", 0.852, 0.4889, 0.2828], ["O", 0.069, 0.1802, 0.2873], ["O", 0.6851, 0.1159, 0.9667], ["Sm", 0.5103, 0.184, 0.0578], ["Sm", 0.5942, 0.9165, 0.53], ["O", 0.2163, 0.8172, 0.5968], ["O", 0.7168, 0.9222, 0.7206], ["Sm", 0.6765, 0.9305, 0.067], ["Sm", 0.4334, 0.7504, 0.9948], ["Sm", 0.6734, 0.4141, 0.2598], ["O", 0.8144, 0.9807, 0.2117], ["O", 0.2719, 0.4968, 0.613], ["Sm", 0.2279, 0.5683, 0.7959], ["O", 0.7347, 0.2925, 0.419], ["Sc", 0.9876, 0.5953, 0.3341], ["Sm", 0.4315, 0.9712, 0.2673], ["O", 0.3426, 0.3142, 0.3912], ["Sm", 0.2996, 0.9002, 0.761], ["O", 0.5282, 0.0658, 0.4144], ["Sm", 0.5206, 0.6774, 0.2946], ["Sm", 0.8151, 0.6228, 0.0962], ["O", 0.0009, 0.9775, 0.6785], ["O", 0.0335, 0.9987, 0.008], ["Sm", 0.3946, 0.4715, 0.052], ["O", 0.1182, 0.3792, 0.806], ["Sm", 0.0849, 0.4129, 0.0247], ["Sm", 0.3019, 0.2562, 0.7831], ["Sc", 0.4443, 0.4347, 0.5082], ["Sm", 0.9026, 0.5276, 0.7809], ["Sm", 0.2212, 0.9932, 0.0407], ["O", 0.5967, 0.5064, 0.4074], ["O", 0.0544, 0.6447, 0.7424], ["O", 0.5467, 0.3587, 0.1103], ["O", 0.1564, 0.6752, 0.3349], ["Sm", 0.949, 0.1066, 0.1466], ["O", 0.9864, 0.2338, 0.9955], ["O", 0.3411, 0.1138, 0.1473], ["Sm", 0.7796, 0.2949, 0.6173], ["O", 0.4357, 0.0023, 0.6602], ["O", 0.3595, 0.4206, 0.8691], ["O", 0.0775, 0.5263, 0.1806], ["O", 0.4445, 0.3005, 0.6401], ["Sc", 0.8244, 0.0353, 0.6441], ["O", 0.9438, 0.2077, 0.5237], ["O", 0.8637, 0.1758, 0.7737], ["O", 0.3819, 0.5794, 0.4143], ["O", 0.6457, 0.5875, 0.1736], ["Sm", 0.0177, 0.7837, 0.614], ["O", 0.914, 0.4362, 0.6136], ["O", 0.8139, 0.2408, 0.1993], ["Sm", 0.2406, 0.4945, 0.3128], ["O", 0.2597, 0.8313, 0.9559], ["O", 0.034, 0.9053, 0.4343], ["O", 0.532, 0.5979, 0.9173], ["O", 0.0783, 0.4371, 0.4104], ["O", 0.8934, 0.4759, 0.9772]]}, "structure_after_r2scan": {"lattice_angstrom": [[10.973, -0.229, -0.222], [-0.229, 11.833, -0.048], [-0.222, -0.048, 11.535]], "sites_fractional": [["O", 0.4423, 0.7587, 0.7752], ["Sm", 0.6138, 0.0706, 0.7874], ["O", 0.2274, 0.8709, 0.2051], ["O", 0.2208, 0.5541, 0.0044], ["Sm", 0.6606, 0.7539, 0.7643], ["O", 0.5752, 0.0767, 0.1786], ["O", 0.5481, 0.2393, 0.8355], ["O", 0.1393, 0.2176, 0.6651], ["O", 0.2217, 0.0563, 0.8573], ["O", 0.4214, 0.8104, 0.4127], ["O", 0.6904, 0.7685, 0.9676], ["O", 0.4945, 0.9649, 0.9262], ["O", 0.6144, 0.4594, 0.604], ["Sm", 0.1744, 0.6869, 0.1416], ["Sm", 0.4472, 0.1556, 0.5072], ["Sm", 0.0133, 0.121, 0.8332], ["O", 0.9367, 0.6998, 0.4674], ["Sm", 0.2162, 0.8476, 0.4054], ["O", 0.2434, 0.3433, 0.1585], ["O", 0.5833, 0.7029, 0.586], ["Sm", 0.3806, 0.6761, 0.5823], ["Sm", 0.9439, 0.3339, 0.3891], ["Sm", 0.0846, 0.0981, 0.4998], ["Sm", 0.8752, 0.8488, 0.339], ["O", 0.7833, 0.9718, 0.4602], ["Sm", 0.1377, 0.4082, 0.633], ["O", 0.5275, 0.8293, 0.1598], ["O", 0.6974, 0.7559, 0.3808], ["O", 0.2725, 0.0678, 0.4056], ["O", 0.3563, 0.603, 0.1847], ["Sm", 0.7469, 0.5995, 0.5047], ["Sc", 0.2548, 0.2067, 0.2662], ["O", 0.9376, 0.7139, 0.2051], ["Sm", 0.5123, 0.4262, 0.7726], ["O", 0.6481, 0.1288, 0.594], ["O", 0.8193, 0.6779, 0.6865], ["Sm", 0.7089, 0.1181, 0.3473], ["Sm", 0.7577, 0.2996, 0.9477], ["O", 0.7285, 0.4102, 0.7978], ["O", 0.8447, 0.492, 0.3429], ["O", 0.0721, 0.1939, 0.3074], ["O", 0.7034, 0.1123, 0.9764], ["Sm", 0.4877, 0.1717, 0.0277], ["Sm", 0.608, 0.8789, 0.5032], ["O", 0.2242, 0.8091, 0.6137], ["O", 0.7058, 0.9205, 0.6915], ["Sm", 0.6763, 0.9504, 0.0708], ["Sm", 0.4693, 0.7465, 0.9863], ["Sm", 0.6764, 0.4013, 0.2507], ["O", 0.8225, 0.996, 0.2136], ["O", 0.3044, 0.5263, 0.6825], ["Sm", 0.2279, 0.6212, 0.8318], ["O", 0.6193, 0.2858, 0.4156], ["Sc", 0.9978, 0.5989, 0.3377], ["Sm", 0.4241, 0.9638, 0.2515], ["O", 0.3583, 0.3061, 0.3767], ["Sm", 0.3232, 0.9092, 0.7715], ["O", 0.5367, 0.0262, 0.4012], ["Sm", 0.5165, 0.6681, 0.2985], ["Sm", 0.7912, 0.6365, 0.0793], ["O", 0.9842, 0.9971, 0.673], ["O", 0.0152, 0.0201, 0.0042], ["Sm", 0.4112, 0.4585, 0.0556], ["O", 0.0897, 0.4523, 0.8159], ["Sm", 0.0817, 0.4145, 0.0268], ["Sm", 0.3229, 0.2062, 0.7701], ["Sc", 0.4928, 0.4147, 0.4753], ["Sm", 0.907, 0.531, 0.7834], ["Sm", 0.2022, 0.9681, 0.0331], ["O", 0.6011, 0.5151, 0.3777], ["O", 0.0514, 0.6872, 0.7776], ["O", 0.5864, 0.3342, 0.0754], ["O", 0.1709, 0.6722, 0.3428], ["Sm", 0.9447, 0.136, 0.1449], ["O", 0.9603, 0.2506, 0.9853], ["O", 0.3186, 0.1015, 0.1397], ["Sm", 0.7455, 0.3077, 0.6246], ["O", 0.4162, 0.0544, 0.6812], ["O", 0.3511, 0.3239, 0.9205], ["O", 0.0702, 0.5145, 0.1958], ["O", 0.4115, 0.3125, 0.6246], ["Sc", 0.8181, 0.0531, 0.6139], ["O", 0.8886, 0.1849, 0.5019], ["O", 0.821, 0.1686, 0.7615], ["O", 0.389, 0.5501, 0.44], ["O", 0.6205, 0.5688, 0.1475], ["Sm", 0.9997, 0.7985, 0.6327], ["O", 0.9132, 0.4274, 0.6059], ["O", 0.8196, 0.2589, 0.2356], ["Sm", 0.2483, 0.4756, 0.3134], ["O", 0.2652, 0.7999, 0.9541], ["O", 0.0391, 0.9216, 0.4481], ["O", 0.4717, 0.5654, 0.9088], ["O", 0.0993, 0.4527, 0.4401], ["O", 0.8812, 0.4981, 0.9852]]}, "run_times": ["r²SCAN and HSE06 on the channel's crystal in our DFT code (8 atoms): 8 s on 16 vCPUs (Intel Xeon).", "melt, quench and vibrations of the glass with PET-MAD, 6 runs (95 atoms): 915 to 1,081 s each on 4 vCPUs (AMD EPYC, Intel Xeon).", "r²SCAN relaxation of the glass in our DFT code, 6 runs (95 atoms): 139 to 504 s each on 16 vCPUs (Intel Xeon).", "levels of the glass in our DFT code, once with HSE06 and twice with dielectric-dependent PBE0, 6 runs (95 atoms): 301 to 598 s each on 16 vCPUs (AMD EPYC, Intel Xeon).", "melt and quench of the insulator on the channel with PET-MAD, 10 runs (270 atoms): 989 to 1,342 s each on 16 vCPUs (AMD EPYC).", "r²SCAN relaxation of the stack in our DFT code, 10 runs (366 atoms): 216 to 418 s each on 16 vCPUs (AMD EPYC, Intel Xeon)."]}